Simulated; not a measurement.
{"formula": "Cr5B3", "space_group": "I4/mcm", "property": "relaxed structure and ground state", "method": {"name": "r²SCAN+D4", "program": "dft", "in_general": "The crystal is relaxed with density functional theory in a plane-wave PAW code, using r²SCAN+D4, with spin. That is r²SCAN, a meta-GGA functional, with the D4 correction for dispersion forces. DFT starts from a learned potential's guess (PET-MAD or PET-OMat) where that lies near the starting structure, and from the starting structure too where the guess goes far. A few collinear magnetic orders are tried wherever a moment survives, and the relaxation keeps the starting symmetry unless such an order lowers it. All this is at 0 K, for perfectly ordered crystals, without zero-point energy, spin–orbit coupling or a Hubbard U. D4 adds an attraction between pairs of atoms, whose strength goes by their elements, their numbers of neighbours and their estimated charges, and a term for triples. For many elements the pairs' strength can change abruptly with the number of neighbours, which put steps of up to 40 meV per atom in the energies of their measured crystals as we scaled the cells. Such steps turned up with Be, Na, Mg, K, Ca, Cr, Mn, Fe, Co, Ni, Rb, Sr, Tc, Ru, Pd, In, Sn, Cs, Ba, Eu, Re, Os, Tl and Pb, though seldom with some of them. Smaller ones, of up to about 7 meV per atom, also turned up with some of the other elements, most often Mo and W.", "caveats": ["r²SCAN puts the magnetic metals Cr, Fe and Co too low in energy beside many of their compounds, so one that has been made can seem unstable, most of all where that element is among its competing phases. In our tests, the formation energies of CoSb, Co₂P, Zr₂Co, HfCo₂, FeGe, FeSi and Cr₃Si lay about 0.1 to 0.2 eV per atom above measured ones, but those of Pt's alloys with Cr or Fe (CrPt₃, FePt, FePt₃ and Fe₃Pt) lay about as far below."]}, "notes": ["r²SCAN puts the magnetic metals Cr, Fe and Co too low in energy beside many of their compounds, so one that has been made can seem unstable, most of all where that element is among its competing phases. In our tests, the formation energies of CoSb, Co₂P, Zr₂Co, HfCo₂, FeGe, FeSi and Cr₃Si lay about 0.1 to 0.2 eV per atom above measured ones, but those of Pt's alloys with Cr or Fe (CrPt₃, FePt, FePt₃ and Fe₃Pt) lay about as far below.", "The dispersion term of r²SCAN+D4 can change abruptly with an atom's number of neighbours. As we scaled measured crystals' cells, this put steps of up to 41 meV per atom in the energies of some with Cr. We didn't check this crystal or its elements' references for such a step. One could make its cell and energy wrong."], "values": {"volume_Å3_per_atom": 8.94, "density_g_per_cm3": 6.79, "formation_energy_eV_per_atom": -0.323, "band_gap_eV": 0.0, "magnetic_order": "none"}, "structure": {"cell": {"a": 5.395, "c": 9.832}, "sites": [["Cr", "4c", 0, 0, 0], ["Cr", "16l", 0.1713, 0.6713, 0.1459], ["B", "4a", 0, 0, 0.25], ["B", "8h", 0.3819, 0.8819, 0]], "relaxed_in": "r²SCAN+D4", "starting_structure": "a calculated one from the Materials Project", "before_relaxation": {"space_group": "I4/mcm", "cell": {"a": 5.41, "c": 9.864}, "sites": [["Cr", "4c", 0, 0, 0], ["Cr", "16l", 0.1711, 0.6711, 0.146], ["B", "4a", 0, 0, 0.25], ["B", "8h", 0.3819, 0.8819, 0]]}}, "notes_on_the_results": {"notes": ["Relaxed Cr₅B₃: space group I4/mcm, 16 atoms in the primitive cell, 8.94 Å³ per atom, 6.79 g/cm³", "Neighbours: Cr1 has 6 B (4 at 2.16 and 2 at 2.46 Å) and 8 Cr at 2.46 Å [CrB₆ octahedron, uneven bonds]. Cr2 has 5 B (2 at 2.14, 1 at 2.15 and 2 at 2.25 Å) and 11 Cr at 2.37 to 2.87 Å. B1 has 10 Cr (8 at 2.25 and 2 at 2.46 Å). B2 has 1 B at 1.80 Å and 8 Cr (4 at 2.14, 2 at 2.15 and 2 at 2.16 Å).", "Formation energy: −0.323 eV per atom, from antiferromagnetic bcc Cr (space group Im-3m) and α-rhombohedral B (space group R-3m).", "Magnetism: no moments. No lower state came from starting with parallel or opposed spins. The first, coarse run had moments, which died in the relaxation.", "Band gap (r²SCAN+D4): none, so it is a metal. The density of states at the Fermi level, averaged over about 0.1 eV, is 0.69 per eV per atom."]}, "run_times": {"this_calculation": ["The learned potential PET-OMat, first guess at the structure, which DFT may not use (16 atoms): 9 s on 4 vCPUs (AMD EPYC).", "r²SCAN+D4 single point, 11 runs (16 atoms): from 6 s (245 k-points, light settings) to 20 s (245 k-points, spin-polarised, light settings) on 4 vCPUs (AMD EPYC), summing to 2.1 min.", "r²SCAN+D4 single point, 15 runs (spin-polarised, light settings): from 5 s (16 atoms, 245 k-points) to 22 s (16 atoms, 200 k-points) on 16 vCPUs, summing to 3.1 min.", "r²SCAN+D4 relaxation, 6 runs (16 atoms, 245 k-points, spin-polarised): from 13 s (8 steps) to 55 s (9 steps) on 16 vCPUs, summing to 2.9 min.", "r²SCAN+D4 single point (16 atoms, 200 k-points, spin-polarised, light settings): 31 s on 4 vCPUs (AMD EPYC).", "r²SCAN+D4 single point (16 atoms, 200 k-points, spin-polarised, light settings): 23 s on 16 vCPUs (AMD EPYC).", "r²SCAN+D4 single point with band energies (16 atoms, 300 k-points, bands at 153 k-points): 9 s on 16 vCPUs (AMD EPYC).", "Together these used 1.9 vCPU-hours."]}}